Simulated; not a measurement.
{"fragment": "Co(CH3N(CH3)CH2CHN(CH3)CH3)Cl2", "formula": "CoC6H15N2Cl2", "face": "CoSi₂(111)", "about": "Part of a network of reactions for the thermal atomic layer deposition of CoSi2 on itself. The slab was cut from the crystal at rev-vdW-DF2's lattice (a = 5.349 Å), and is 10.7 Å thick, with its lowest 50% of atoms held and Si outermost. In rev-vdW-DF2 it had the lowest surface energy of 18 endings of 9 low-index faces that aren't polar, each in its smallest cell, at chemical potentials midway between those of the film's equilibria with its two neighbouring solids. In rev-vdW-DF2's tests of this slab with Cl, CO and an adatom, a finer k-mesh than the energies' moved an energy of adsorption by up to 0.02 eV (1.6%), a wider cell (where the site was the same) by 0.01 eV (1.2%), and more held layers by 0.09 eV (7.5%), where the percentages are of those energies' mean size.", "method": "Plane-wave PAW DFT. rev-vdW-DF2 made the structures and vibrations, from starts that learned potentials proposed, and r²SCAN+rVV10, optB88-vdW and RPBE are single points on those structures. optB88-vdW is close kin to rev-vdW-DF2, so their agreement shows little, and RPBE has no dispersion, so it binds large fragments too weakly. A star marks what is adsorbed. Each fragment is alone in its cell on a clean face, where a film that grows is crowded and rough. Energies are electronic, with no zero-point energy unless they say so. The slab is Co48Si96, with its lowest 72 atoms held, in a cell of 1.49 nm² by 30 Å, with a dipole correction. Its k-mesh is 2×2 shifted for structures and 3×3 shifted for energies, which are extrapolated from a Gaussian smearing of 0.2 eV. Each energy had a search for lower electronic states. rev-vdW-DF2's also tested for a magnet, and the other methods have spin only where it found one. Free molecules and solids were relaxed in rev-vdW-DF2 too, in cells and meshes of their own, and each method has one cutoff for them and the slab. Atoms count as bonded within 1.22 times the sum of their covalent radii plus 0.1 Å, and hollows of different stacking aren't told apart. Wavenumbers are with the slab held still, so by the reduced mass the stretch of a bond to one of its atoms is too low, by up to about half where that atom is much the lighter.", "search": "The learned potential PET-MAD relaxed 112 starts, which were made by docking it at random sites. It then tried 96 changes to the lowest. Another learned potential relaxed 144 more starts. DFT relaxed 5 of the proposed structures. Its state came from none of those searches' starts, but from a second search or a saddle's descent.", "known_errors": ["Against 9 binding energies of H, O and small molecules on Ru, Rh and Ir, derived from measurements, the mean absolute error was 0.33 eV (29% of the mean size) in rev-vdW-DF2, 0.49 (43%) in r²SCAN+rVV10, 0.33 (29%) in optB88-vdW and 0.29 (25%) in RPBE. In rev-vdW-DF2, all of them were too strong. RPBE's error is mostly that of NH₃ and two alkanes, which it binds too weakly or not at all. In rev-vdW-DF2, 7 differences between them of over 0.2 eV (0.61 on average) were 25% off, and 100% had the right sign. So rev-vdW-DF2 missed our pass mark (0.2 eV and 25%, with differences under 50% off and 85% right in sign). Trends between faces are barely tested. No measured case had a halogen, a precursor or a large ligand, or was on Mo or a compound.", "In all 26 whole reactions that were checked against tabulated enthalpies (of metal halides, carbonyls and RuO₄), all four methods put the way from the gaseous precursor to the film too far uphill, by a mean 1.6 to 1.9 eV a molecule (47% to 57% of the mean size). Their spread doesn't show this error, and how it's shared among the steps is unknown.", "A random 75 early fragments were searched again, about three times as hard and from another seed. In rev-vdW-DF2 that found a state over 0.1 eV lower (3% of a mean formation energy) in 6 of them, by at most 0.8 eV. The larger ones among them had had about 50 to 65 starts on PET-MAD, where later ones have 112."], "first_starts_that_became_something_else_on_PET-MAD": {"Co(CH3N(CH3)CH2CHN(CH3)CH3)Cl* + Cl*": 8, "Co(CH3N(CH3)CH2CHN(CH3)CH3)* + 2 Cl*": 2}, "formation_energy_eV": {"reaction": "Co(solid) + 6 CH4(g) + 2 NH3(g) + 2 HCl(g) → Co(CH3N(CH3)CH2CHN(CH3)CH3)Cl2* + 8.5 H2(g)", "rev-vdW-DF2": 2.9, "r²SCAN+rVV10": 3.34, "optB88-vdW": 2.75, "RPBE": 6.75, "range": "4.00 eV, 102% of their mean size (0.59 eV without RPBE)", "signs": "agree"}, "in_rev-vdW-DF2": {"bonded": "Co to 3 Co and 4 Si; C to 1 Si; N to 1 Si; Cl to 1 Si (×2)", "bonds_to_the_slab_Å": {"Co1–Si(s)": [2.44, 2.46, 2.51, 2.54], "Co1–Co(s)": [2.66, 2.69, 2.69], "C11–Si(s)": [1.95], "N16–Si(s)": [2.09], "Cl25–Si(s)": [2.24], "Cl26–Si(s)": [2.21]}, "own_bonds_Å": {"C2–N6": 1.47, "N6–C7": 1.48, "N6–C11": 1.53, "C11–C13": 1.53, "C13–N16": 1.51, "N16–C17": 1.49, "N16–C21": 1.49, "Co1–Cl25": 2.43, "Co1–Cl26": 2.43}, "bader_charge_e": -1.55, "bader_charges_e": {"Co1": 0.29, "C2": 0.31, "N6": -0.91, "C7": 0.29, "C11": -0.31, "C13": 0.27, "N16": -1.08, "C17": 0.27, "C21": 0.26, "Cl25": -0.65, "Cl26": -0.66}, "work_function_eV": {"clean": 5.15, "with_it": 3.87}, "d_band_centre_of_the_bonded_atoms_when_clean_eV": -1.25, "largest_move_of_a_slab_atom_Å": 0.2, "poses_and_their_eV_above_it_on_the_structures_mesh": [["Co to 3 Co and 4 Si; C to 1 Si; N to 1 Si; Cl to 1 Si (×2)", 0.0], ["Co to 3 Co and 4 Si; C to 1 Si; N to 1 Si; Cl to 1 Si (×2)", 0.41], ["Co to 2 Co and 4 Si; C to 1 Si; N to 1 Si; Cl to 1 Si (×2)", 0.72]], "structure_Å": "Co1 0.00 0.00 1.01; C2 1.33 -0.66 3.81; H3 0.34 -0.37 4.19; H4 2.06 -0.51 4.63; H5 1.29 -1.71 3.53; N6 1.64 0.20 2.65; C7 1.73 1.59 3.13; H8 2.59 1.69 3.83; H9 0.81 1.87 3.65; H10 1.88 2.27 2.28; C11 2.95 -0.12 1.93; H12 3.64 0.71 2.12; C13 3.60 -1.44 2.38; H14 3.55 -1.52 3.48; H15 3.07 -2.31 1.96; N16 5.06 -1.64 2.05; C17 5.91 -0.55 2.61; H18 5.72 0.39 2.08; H19 5.70 -0.44 3.68; H20 6.96 -0.83 2.46; C21 5.48 -2.92 2.68; H22 6.51 -3.14 2.39; H23 5.41 -2.83 3.78; H24 4.83 -3.73 2.32; Cl25 -1.35 1.60 2.25; Cl26 -1.11 -1.78 2.23; Si(s) 0.02 0.00 -1.53; Co(s) -2.09 -0.02 -0.69; Co(s) 1.08 -1.82 -0.64; Co(s) 1.08 1.80 -0.62; Si(s) -1.11 -1.96 0.02; Si(s) -1.11 1.94 0.05; Si(s) 2.33 -0.03 0.08; Si(s) 5.44 -1.86 0.01"}, "doubts": ["Some of these results are doubtful; see the notes after them."], "notes_on_the_results": {"doubts": ["It is 0.41 eV higher in rev-vdW-DF2 in the lowest pose found with no bond past the usual limit.", "In DFT 2 of its 5 starts didn't stay whole, and the lowest of those became Co(CH3N(CH3)CH2CHN(CH3)CH3)* + 2 Cl*, so this minimum may be a high and short-lived one, whose energy is no guide to how strongly the face binds it."]}, "run_times": ["a search for a fragment's poses with the learned potential PET-MAD (170 atoms): 1,452 s on 16 vCPUs (AMD EPYC).", "relaxations with a learned potential, and not DFT (170 atoms): 30 s on one shared H100.", "rev-vdW-DF2 relaxation of a slab, 6 runs (144 to 170 atoms): 66 to 1,755 s each on 16 vCPUs (AMD EPYC, Intel Xeon).", "rev-vdW-DF2 single point on a slab, with a search for lower electronic states, 2 runs (144 atoms): 41 to 635 s each on 16 vCPUs (AMD EPYC).", "r²SCAN+rVV10 single point on a slab, with a search for lower electronic states, 2 runs (144 to 170 atoms): 256 to 930 s each on 16 vCPUs (AMD EPYC, Intel Xeon).", "optB88-vdW single point on a slab, with a search for lower electronic states, 2 runs (144 to 170 atoms): 76 to 162 s each on 16 vCPUs (AMD EPYC).", "RPBE single point on a slab, with a search for lower electronic states, 2 runs (144 to 170 atoms): 65 to 79 s each on 16 vCPUs (AMD EPYC).", "a run of the DFT code that needed more memory (170 atoms): 825 s on 16 vCPUs (AMD EPYC).", "rev-vdW-DF2 single point on a slab, with a search for lower electronic states (170 atoms): 454 s on 32 vCPUs (AMD EPYC).", "rev-vdW-DF2 force constants of an adsorbate by finite differences in the DFT code, 5 runs (170 atoms): 881 to 2,842 s each on 16 vCPUs (AMD EPYC, Intel Xeon)."]}